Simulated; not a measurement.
{"formula": "OsB2", "space_group": "Pmmn", "property": "the elastic constants, and the bulk, shear and Young's moduli", "method": {"name": "small strains, starting from the crystal as relaxed in vdW-DF2", "program": "VASP 6.6.1", "run_in": "vdW-DF2", "as_run": ["VASP strained the relaxed crystal, in vdW-DF2."], "in_general": "The cell is strained slightly along each independent direction, its atoms are relaxed, and the elastic constants are read from the stresses, in the ground state's own method and magnetic order. The moduli are Hill's means for a dense polycrystal at 0 K. They say how a perfect crystal gives at first, and nothing of when it yields or breaks. Our DFT code, VASP or ABINIT gives the forces and stresses, and our own scripts fit the constants to them. Outside our DFT code they also relax the atoms, and they correct VASP's stress for its cutoff."}, "notes": ["VASP strained the relaxed crystal, in vdW-DF2."], "structure": {"origin_choice": 2, "cell": {"a": 2.944, "b": 4.763, "c": 4.158}, "sites": [["Os", "2a", 0.25, 0.25, 0.157], ["B", "4e", 0.25, 0.0582, 0.6365]], "relaxed_in": "vdW-DF2", "starting_structure": "a measured one from the Crystallography Open Database"}, "values": {"bulk_modulus_in_GPa": 267, "shear_modulus_in_GPa": 156, "Young's_modulus_in_GPa": 392}, "notes_on_the_results": {"notes": ["Elastic constants in GPa (atoms relaxed under strains of about 2%, x along a and y in the plane of a and b): C₁₁ = 478, C₁₂ = 139, C₁₃ = 103, C₂₂ = 504, C₂₃ = 163, C₃₃ = 633, C₄₄ = 155, C₅₅ = 88.0, C₆₆ = 175.", "A polycrystal, by Hill's mean: bulk modulus 267 GPa, shear modulus 156 GPa, Young's modulus 392 GPa, Poisson's ratio 0.26."]}, "run_times": {"this_calculation": ["The learned potential PET-OMat, finite-difference Hessian to precondition DFT's relaxation, 6 runs (6 atoms): 8 to 9 s each on 4 vCPUs (AMD EPYC), summing to 49 s.", "VASP, vdW-DF2 relaxation in a fixed cell for the elastic constants, 6 runs (6 atoms, 5,152 k-points): from 10 min (3 steps) to 18 min (4 steps) on 16 vCPUs, summing to 89 min.", "Together these used 24 vCPU-hours."]}}